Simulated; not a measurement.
{"series": "Sb in place of As at the dislocations of BAs", "what_changes": "the dislocation", "about": "These values are gathered from the members' own records, and the series may have further members that aren't given here. A pair of members is compared in the methods that have both. The methods disagree on it if two put it in opposite orders, each by more than any stated margin, and it's otherwise too close to tell if one is within that margin. Signs are counted likewise. A percentage is null where the mean size is within the margin. Agreement between methods doesn't show that they're right.", "quantities": [{"quantity": "the binding energy at the best place found, with the Fermi level at mid-gap unless a note says otherwise, in eV (positive for attraction)", "methods_and_checks": ["Plane-wave PAW DFT, on periodic arrays of dislocations 1 to 4 nm apart. r²SCAN relaxed the structures, and the other methods are single points. This kind of calculation missed its small check against measurements. In Si, r²SCAN binds neutral O 44% and neutral B 90% more strongly than measured, and neutral Au 53% more weakly, though measurements average over sites. A weaker check of sites, mostly against images of nitride alloys, passed with 9 of 10: in eight cases in GaN, AlN and diamond (four from one experiment) r²SCAN puts the solute on the observed side of the core, as its size alone would, and in GaN it picks the dislocation that gathers more Al, but not the one that gathers more Mg. Binding energies in other hosts, and the charge levels, are unchecked."], "members": [{"member": "90° Shockley partial (As core; double period)", "note": "Its Fermi level is 15% of the way up the gap.", "r²SCAN": 0.51, "HSE06": 0.5, "dielectric-dependent r²SCAN hybrid": 0.52}, {"member": "90° Shockley partial (B core; double period)", "note": "In r²SCAN the clean cell would itself take up charge at that Fermi level, so the neutral line isn't the true reference there.", "r²SCAN": 0.63, "HSE06": 0.63, "dielectric-dependent r²SCAN hybrid": 0.64}, {"member": "30° Shockley partial (As core)", "note": "In r²SCAN the clean cell would itself take up charge at that Fermi level, so the neutral line isn't the true reference there.", "r²SCAN": 0.36, "HSE06": 0.36, "dielectric-dependent r²SCAN hybrid": 0.36}, {"member": "30° Shockley partial (B core)", "note": "In r²SCAN the clean cell would itself take up charge at that Fermi level, so the neutral line isn't the true reference there.", "r²SCAN": 0.42, "HSE06": 0.42, "dielectric-dependent r²SCAN hybrid": 0.43}], "agreement": {"margin": 0.03, "all methods": {"on_each_member's_sign": {"agree": 4, "disagree": 0}, "on_each_pair's_order": {"agree": 6, "disagree": 0}}, "HSE06 against r²SCAN": {"on_each_member's_sign": {"agree": 4, "disagree": 0}, "on_each_pair's_order": {"agree": 6, "disagree": 0}, "mean_difference": -0.0025, "mean_absolute_difference_as_percent_of_the_mean_size": 0.5, "mean_absolute_difference_in_changes_between_members_as_percent_of_their_mean_size": 3.3}, "dielectric-dependent r²SCAN hybrid against r²SCAN": {"on_each_member's_sign": {"agree": 4, "disagree": 0}, "on_each_pair's_order": {"agree": 6, "disagree": 0}, "mean_difference": 0.0075, "mean_absolute_difference_as_percent_of_the_mean_size": 1.6, "mean_absolute_difference_in_changes_between_members_as_percent_of_their_mean_size": 3.3}}}]}